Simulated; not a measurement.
{"formula": "Y12Co6Au", "space_group": "Im-3", "property": "relaxed structure and formation energy", "method": {"name": "r²SCAN", "program": "dft", "known_error": "On magnetic metals in our tests, it missed measured formation enthalpies by 0.08 eV per atom and volumes by 2% on average. Its competing phases and elements may have used any of our builds. Put on one zero, their energies agreed within 0.13 meV per atom in nine of ten, but about one magnetic run in fifty ended in another state."}, "notes": ["A learned potential took the relaxation's first steps, and DFT finished it. No distortion of lower symmetry was looked for, except any that an order of spins or orbitals brings, so the crystal may be unstable against one.", "The values with spin–orbit coupling rest on a further run, with no atom moved and the spins started along c. All the others leave it out.", "The hull is built from a list of measured and predicted phases of these elements, in the same method. Most of those were relaxed by a learned potential and then loosely by DFT, which in a few left the potential's cell as it was.", "In our tests the cohesive energies of 22 transition metals missed by 0.4 eV per atom on average, and a compound carries its elements' errors in proportion.", "The states at the Fermi level are averaged over about 0.1 eV.", "The formation energy is relative to hcp Y (ferromagnetic in r²SCAN, unlike the real metal; the moments lower that metal by about 40 meV per Y atom), ferromagnetic fcc Co (lower in r²SCAN than its usual form) and fcc Au.", "Our list of phases has no other structure of this formula, so none was compared.", "r²SCAN puts the magnetic metals Cr, Fe and Co too low in energy beside many of their compounds, so one that has been made can seem unstable, most of all where that element is among its competing phases. In our tests, the formation energies of CoSb, Co₂P, Zr₂Co, HfCo₂, FeGe, FeSi and Cr₃Si lay about 0.1 to 0.2 eV per atom above measured ones, but those of Pt's alloys with Cr or Fe (CrPt₃, FePt, FePt₃ and Fe₃Pt) lay about as far below.", "r²SCAN can give a metal moments that are too large, or that the real one lacks, and can choose the wrong order."], "values": {"formation_energy_eV_per_atom": -0.134, "energy_above_hull_meV_per_atom": 52, "cohesive_energy_eV_per_atom": 4.41, "band_gap_eV": 0.0, "states_at_fermi_level_per_eV_per_atom": 0.84, "unenhanced_sommerfeld_coefficient_mJ_per_K2_per_mol_of_atoms": 1.97, "density_g_per_cm3": 5.96, "volume_Å3_per_atom": 23.72, "magnetic_order": "ferrimagnetic", "kind_of_order_is_decided_in_this_method": true, "net_moment_μB_per_formula_unit": 0.78, "formation_energy_with_spin_orbit_eV_per_atom": -0.138, "band_gap_with_spin_orbit_eV": 0.0, "states_at_fermi_level_with_spin_orbit_per_eV_per_atom": 0.86, "dimensions_of_bonding": 3, "is_polar": false, "nearest_neighbours_Å": {"Co–Co": 2.16, "Y–Co": 2.71, "Y–Au": 3.44}, "neighbours": {"Y": "4 Co (1 at 2.71, 2 at 2.88 and 1 at 3.49 Å), 1 Au at 3.44 Å and 9 Y (4 at 3.55, 4 at 3.60 and 1 at 3.70 Å)", "Co": "1 Co at 2.16 Å and 8 Y (2 at 2.71, 4 at 2.88 and 2 at 3.49 Å)", "Au": "12 Y at 3.44 Å [icosahedron]"}, "lowest_mixture_of_other_formulas": [{"formula": "YCo", "space_group": "R-3m", "share_of_atoms": 0.632, "formation_energy_eV_per_atom": -0.116, "structure_is_from": "the Materials Project"}, {"formula": "Y", "share_of_atoms": 0.21}, {"formula": "Y2Au", "space_group": "Pnma", "share_of_atoms": 0.158, "formation_energy_eV_per_atom": -0.709, "structure_is_from": "the Materials Project"}], "energy_above_that_mixture_meV_per_atom": 52}, "structure": {"cell": {"a": 9.66}, "sites": [["Y", "24g", 0, 0.1916, 0.3002], ["Co", "12e", 0.1118, 0, 0.5], ["Au", "2a", 0, 0, 0]], "relaxed_in": "r²SCAN", "before_relaxation": {"source": "a calculated one from the Alexandria database", "space_group": "Im-3", "cell": {"a": 9.635}, "sites": [["Y", "24g", 0, 0.1938, 0.3006], ["Co", "12e", 0.113, 0, 0.5], ["Au", "2a", 0, 0, 0]]}}, "run_times": {"relaxation_and_ground_state": ["The learned potential PET-OMat, first guess at the structure, which DFT may not use (19 atoms): 13 s on 4 vCPUs (Intel Xeon).", "r²SCAN single point, 2 runs (19 atoms): 21 s (5×5×5 k-mesh, light settings) and 39 s (3×3×3 k-mesh, spin-polarised) on 4 vCPUs (Intel Xeon).", "r²SCAN single point, 7 runs (spin-polarised): from 10 s (19 atoms, 108 k-points, light settings) to 2.1 min (38 atoms, 108 k-points) on 16 vCPUs, summing to 4.4 min.", "r²SCAN relaxation, 2 runs (spin-polarised, 5 steps): 71 s (19 atoms, 5×5×5 k-mesh) and 4.0 min (38 atoms, 54 k-points) on 16 vCPUs (Intel Xeon).", "r²SCAN single point, 2 runs (spin-polarised, light settings): 3.0 min (38 atoms, 54 k-points) and 6.6 min (19 atoms, 5×5×5 k-mesh) on 16 vCPUs (Intel Xeon).", "r²SCAN single point with band energies, 3 runs (19 atoms, 6×6×6 k-mesh, spin-polarised): from 23 s (bands at 35 k-points) to 56 s (bands at 49 k-points) on 16 vCPUs, summing to 1.8 min.", "r²SCAN single point with density of states (19 atoms, 4×4×4 k-mesh, 8×8×8 k-mesh for the density of states, spin-polarised): 14 s on 16 vCPUs (AMD EPYC).", "r²SCAN+SOC single point with density of states (19 atoms, 4×4×4 k-mesh, 8×8×8 k-mesh for the density of states): 3.0 min on 16 vCPUs (Intel Xeon).", "Together these used 6.6 vCPU-hours."]}}